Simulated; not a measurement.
{"material": "PdSn₄ on ZnO(000-1)", "family": "contacts to zinc oxide and gallium oxide", "design": {"semiconductor": "ZnO", "face": "(000-1)", "contact": "PdSn4"}, "name": "PdSn₄ on ZnO(000-1)", "semiconductor": "ZnO", "semiconductor_face": "(000-1)", "contact": "PdSn4", "contact_structure": "relaxed from COD 1536196", "contact_space_group": "Ccce", "spin": "none, so any magnetic order is left out", "terminating_element": null, "segregated_element": null, "method": "Periodic cells of alternating semiconductor and contact, each with two interfaces and its own orientation of the contact, which takes the strain. The learned potential PET-MAD chose each cell's endings and arrangement. Our DFT code then relaxed all but the semiconductor's middle in r²SCAN (with that build's own PAW datasets, at 540 eV). That build's own runs of the bulk crystals set its energies and levels against tables of the crystals' lattices, energies of formation and HSE06 band edges. Those tables and the comparison with measurements were made beforehand, with older builds of our DFT code. The potential searched the cell twice, on slabs with 6 and with 12 Å of the contact, and the first structure was kept unless the second was over 0.02 J/m² lower by that potential. A barrier joins r²SCAN's Fermi level to the bulk's HSE06 band edges through the electrostatic potential in that middle, with spin–orbit coupling in the valence edge. It is the named face's, and the interface energy is the mean of that face's and the opposite one's. The interface energy is against the bulk semiconductor and the strained contact, whose strain energy is the learned potential's, at the chemical potentials given, which are in the middle of any range that is left free, and against the pure element for any added atoms. That with no reservoir has each cell at the potentials that favour it least, of those that the two crystals allow. A relaxation has settled once its forces are under 0.12 eV/Å and the next step promises under 0.03 eV, or once they are under 0.35 eV/Å and two steps have gained under 0.03 eV.", "check_against_measurements": {"summary": "This method failed its comparison with measurements on such contacts. Against published electron barriers of 28 contacts on ZnO and β-Ga₂O₃, it was 0.57 eV off (root mean square), and 0.28 eV too low on average. The difference between two contacts was 0.75 eV off, which is worse than the 0.25 eV of predicting none, as it makes barriers vary with the metal far more than measured ones do. Compounds and interface energies are unchecked. That comparison came before the search was made to favour stoichiometric faces, and a rerun of most of its cases was still worse than predicting none. The calculated gaps of ZnO and β-Ga₂O₃ are only 2.50 and 4.19 eV, against a measured 3.35 (as quoted in Allen's thesis, University of Canterbury, 2008) and 4.88 (as quoted by Mock et al., Physical Review B 96, 245205, 2017), so hole barriers are probably too low. So these values are this method's, and aren't known to be a real contact's.", "properties": {}}, "notes": ["with one cell, the barrier is that of the arrangement found, and another search could give a different one", "on this polar face the barrier is rough, as the potential's slope in the semiconductor's middle is followed in a straight line to the face", "every interface is clean and at 0 K; the search lets the outer 3 to 4 Å of each crystal mix, which for a reactive metal can take up most or all of the contact, as that may be only 11 Å thick", "the search is short and can miss the lowest arrangement, and the barriers have no image lowering or band bending", "the k-mesh is shifted to leave out the zone's centre, so states at a band's very edge aren't sampled; a negative barrier means that the Fermi level lies in the band, and its size is rough", "VASP supplied the band edges' small steps from the k-mesh to the true extrema, and the spin–orbit shift", "in choosing the cells, any more or less O than a stoichiometric face has was priced at whichever end of the semiconductor's range of chemical potentials favours it least", "the search could add or remove outer atoms, so the element that meets the contact needn't be the one that usually ends this face"], "caution": "Some of these results are doubtful; see the notes after them.", "electron_barrier_eV": -0.02, "hole_barrier_eV": 2.52, "hse06_band_gap_eV": 2.5, "interface_energy_J_per_m2": 0.84, "interface_energy_with_no_reservoir_J_per_m2": 1.15, "values_are": "means over the cells", "cells_without_a_result": 0, "barrier_standard_error_eV": 0.27, "barrier_standard_error_is": "from the 0.27 eV by which such a contact's cells usually scatter", "chemical_potentials_against_the_elements_eV": {"Zn": -1.64, "O": -1.64, "Pd": -0.63, "Sn": -0.16}, "cells": [{"contact_face": "(001)", "contact_strains_percent": [-0.2, -2.9], "area_angstrom2": 36.3, "formula": "O36Pd7Sn19Zn36", "electron_barrier_eV": -0.02, "hole_barrier_eV": 2.52, "interface_energy_J_per_m2": 0.84, "rough_electron_barrier_at_the_opposite_face_eV": 0.11, "k_mesh": [6, 6, 1], "largest_force_eV_per_angstrom": 0.044, "relaxation_settled": true, "thickest_mixed_layer_angstrom": 0.0, "contact_atoms": 26, "contact_atoms_over_3.6_angstrom_from_the_semiconductors": 18, "structure_from_the_learned_potential": {"lattice_angstrom": [[6.478, -0.0, 0.0], [3.239, 5.61, 0.0], [3.327, 1.939, 40.139]], "species": ["Pd", "Sn", "Sn", "Sn", "Sn", "Pd", "Pd", "Zn", "Zn", "Zn", "Zn", "O", "O", "O", "O", "Zn", "Zn", "Zn", "Zn", "O", "O", "O", "O", "Zn", "Zn", "Zn", "Zn", "O", "O", "O", "O", "Zn", "Zn", "Zn", "Zn", "O", "O", "O", "O", "Zn", "Zn", "Zn", "Zn", "O", "O", "O", "O", "Zn", "Zn", "Zn", "Zn", "O", "O", "O", "O", "Zn", "Zn", "Zn", "Zn", "O", "O", "O", "O", "Zn", "Zn", "Zn", "Zn", "O", "O", "O", "O", "Zn", "Zn", "Zn", "Zn", "O", "O", "O", "O", "Sn", "Sn", "Sn", "Pd", "Pd", "Sn", "Sn", "Sn", "Sn", "Pd", "Sn", "Sn", "Sn", "Sn", "Pd", "Sn", "Sn", "Sn", "Sn"], "cartesian_positions_angstrom": [[1.669, 0.912, -15.771], [5.932, 2.164, -14.826], [7.122, 5.278, -14.803], [4.064, 5.003, -13.471], [2.518, 2.436, -13.476], [6.506, 3.71, -12.757], [4.897, 0.944, -12.745], [3.232, 0.018, -10.816], [3.242, 5.635, -10.774], [4.86, 2.814, -10.791], [1.613, 2.807, -10.774], [3.242, 3.751, -10.151], [6.474, 3.76, -10.088], [4.852, 0.947, -10.077], [1.628, 0.942, -10.121], [3.243, 3.745, -8.142], [1.625, 0.939, -8.124], [4.857, 0.94, -8.079], [6.478, 3.749, -8.087], [1.628, 2.811, -7.528], [4.854, 2.816, -7.516], [3.246, 5.611, -7.524], [3.236, 0.008, -7.505], [0.003, 0.0, -5.529], [1.623, 2.807, -5.531], [3.237, 0.004, -5.512], [4.856, 2.81, -5.519], [4.862, 0.938, -4.917], [6.48, 3.741, -4.916], [1.617, 0.941, -4.915], [3.237, 3.744, -4.915], [4.858, 0.935, -2.929], [6.478, 3.74, -2.929], [1.619, 0.935, -2.929], [3.239, 3.74, -2.929], [0.0, 0.0, -2.296], [1.619, 2.805, -2.296], [3.239, -0.0, -2.296], [4.858, 2.805, -2.296], [0.0, 0.0, -0.316], [1.619, 2.805, -0.316], [3.239, -0.0, -0.316], [4.858, 2.805, -0.316], [4.858, 0.935, 0.316], [6.478, 3.74, 0.316], [1.619, 0.935, 0.316], [3.239, 3.74, 0.316], [4.858, 0.935, 2.296], [6.478, 3.74, 2.296], [1.619, 0.935, 2.296], [3.239, 3.74, 2.296], [0.0, 0.0, 2.929], [1.619, 2.805, 2.929], [3.239, -0.0, 2.929], [4.858, 2.805, 2.929], [0.002, -0.007, 4.894], [1.621, 2.803, 4.895], [3.238, -0.002, 4.894], [4.857, 2.798, 4.894], [4.86, 0.928, 5.543], [6.476, 3.737, 5.539], [1.619, 0.933, 5.544], [3.241, 3.735, 5.547], [6.471, 3.73, 7.499], [4.872, 0.918, 7.504], [1.61, 0.938, 7.507], [3.248, 3.727, 7.513], [8.092, 2.807, 8.156], [3.237, -0.003, 8.15], [3.246, 5.598, 8.174], [4.866, 2.784, 8.164], [3.223, -0.002, 10.091], [8.108, 2.867, 10.114], [3.267, 5.536, 10.141], [4.847, 2.771, 10.128], [3.262, 3.702, 10.758], [1.611, 0.962, 10.766], [6.455, 3.751, 10.784], [4.877, 0.872, 10.792], [1.699, 1.308, 12.886], [4.751, 0.842, 12.938], [6.206, 3.929, 12.971], [3.586, 3.254, 13.014], [0.158, 0.076, 14.643], [3.295, 3.119, 15.612], [6.823, 2.607, 15.775], [4.844, 0.249, 16.681], [5.186, 5.428, 16.677], [4.988, 2.84, 17.814], [2.691, 4.035, 18.884], [7.337, 1.684, 18.891], [5.678, 4.487, 19.966], [4.323, 1.201, 19.961], [0.143, 0.05, 21.065], [6.762, 2.626, 22.158], [3.232, 3.086, 22.139], [4.828, 0.322, 23.228], [5.173, 5.387, 23.239]]}, "structure_relaxed_in_r2scan": {"lattice_angstrom": [[6.478, 0.0, 0.0], [3.239, 5.61, 0.0], [3.375, 1.99, 40.091]], "species": ["Pd", "Sn", "Sn", "Sn", "Sn", "Pd", "Pd", "Zn", "Zn", "Zn", "Zn", "O", "O", "O", "O", "Zn", "Zn", "Zn", "Zn", "O", "O", "O", "O", "Zn", "Zn", "Zn", "Zn", "O", "O", "O", "O", "Zn", "Zn", "Zn", "Zn", "O", "O", "O", "O", "Zn", "Zn", "Zn", "Zn", "O", "O", "O", "O", "Zn", "Zn", "Zn", "Zn", "O", "O", "O", "O", "Zn", "Zn", "Zn", "Zn", "O", "O", "O", "O", "Zn", "Zn", "Zn", "Zn", "O", "O", "O", "O", "Zn", "Zn", "Zn", "Zn", "O", "O", "O", "O", "Sn", "Sn", "Sn", "Pd", "Pd", "Sn", "Sn", "Sn", "Sn", "Pd", "Sn", "Sn", "Sn", "Sn", "Pd", "Sn", "Sn", "Sn", "Sn"], "cartesian_positions_angstrom": [[1.618, 0.876, -15.841], [5.906, 2.151, -14.85], [7.073, 5.248, -14.862], [4.046, 5.003, -13.505], [2.529, 2.358, -13.518], [6.488, 3.702, -12.768], [4.852, 0.896, -12.816], [3.267, 0.047, -10.834], [3.234, 5.659, -10.828], [4.872, 2.783, -10.811], [1.62, 2.82, -10.784], [3.258, 3.758, -10.178], [6.48, 3.772, -10.107], [4.873, 0.947, -10.032], [1.635, 0.948, -10.143], [3.248, 3.752, -8.183], [1.626, 0.938, -8.161], [4.863, 0.941, -8.076], [6.478, 3.754, -8.12], [1.631, 2.816, -7.533], [4.856, 2.826, -7.504], [3.257, 5.608, -7.509], [3.233, 0.008, -7.493], [0.011, 0.001, -5.533], [1.628, 2.81, -5.55], [3.239, 0.006, -5.519], [4.86, 2.816, -5.527], [4.866, 0.941, -4.908], [6.486, 3.741, -4.906], [1.622, 0.946, -4.904], [3.239, 3.744, -4.903], [4.858, 0.935, -2.929], [6.478, 3.74, -2.929], [1.619, 0.935, -2.929], [3.239, 3.74, -2.929], [0.0, 0.0, -2.296], [1.619, 2.805, -2.296], [3.239, 0.0, -2.296], [4.858, 2.805, -2.296], [0.0, 0.0, -0.316], [1.619, 2.805, -0.316], [3.239, 0.0, -0.316], [4.858, 2.805, -0.316], [4.858, 0.935, 0.316], [6.478, 3.74, 0.316], [1.619, 0.935, 0.316], [3.239, 3.74, 0.316], [4.858, 0.935, 2.296], [6.478, 3.74, 2.296], [1.619, 0.935, 2.296], [3.239, 3.74, 2.296], [0.0, 0.0, 2.929], [1.619, 2.805, 2.929], [3.239, 0.0, 2.929], [4.858, 2.805, 2.929], [0.004, -0.006, 4.906], [1.622, 2.807, 4.906], [3.238, 0.001, 4.904], [4.856, 2.8, 4.905], [4.861, 0.93, 5.541], [6.475, 3.739, 5.536], [1.619, 0.936, 5.542], [3.241, 3.736, 5.552], [6.462, 3.732, 7.507], [4.868, 0.92, 7.515], [1.608, 0.944, 7.516], [3.243, 3.727, 7.533], [8.081, 2.812, 8.156], [3.232, -0.001, 8.145], [3.245, 5.602, 8.161], [4.862, 2.783, 8.163], [3.224, -0.006, 10.098], [8.083, 2.878, 10.131], [3.271, 5.55, 10.145], [4.846, 2.772, 10.148], [3.248, 3.712, 10.723], [1.613, 0.97, 10.756], [6.438, 3.758, 10.806], [4.876, 0.872, 10.772], [1.72, 1.284, 12.896], [4.77, 0.792, 12.948], [6.148, 3.968, 13.046], [3.59, 3.178, 12.986], [0.19, 0.04, 14.619], [3.334, 3.068, 15.583], [6.835, 2.635, 15.724], [4.831, 0.289, 16.613], [5.212, 5.414, 16.621], [4.993, 2.84, 17.816], [2.668, 4.085, 18.864], [7.368, 1.66, 18.839], [5.698, 4.496, 19.884], [4.318, 1.209, 19.898], [0.149, 0.068, 21.028], [6.772, 2.692, 22.092], [3.243, 3.033, 22.061], [4.853, 0.296, 23.149], [5.145, 5.419, 23.14]]}}], "notes_on_the_results": {"notes": ["at electron barriers under 0.37 eV the Fermi level is inside r²SCAN's own conduction band, whose electrons may hold the barrier up", "the search could add or remove atoms at the chemical potentials given, as if from a reservoir, and the interface energy includes what that gained; had the two crystals been their only source, with pure elements left over, the same cells would give 1.15 J/m², or less if those elements reacted in turn"]}, "run_times": ["structure search with the learned potential PET-MAD, 2 runs (102 atoms): 477 to 541 s each on 16 vCPUs (AMD EPYC).", "structure search with the learned potential PET-MAD (98 atoms): 712 s on 16 vCPUs (AMD EPYC).", "r²SCAN relaxation of a contact's cell in our DFT code (98 atoms): 317 s on 16 vCPUs (Intel Xeon).", "r²SCAN single point of a contact's cell in our DFT code (98 atoms): 354 s on 16 vCPUs (Intel Xeon).", "r²SCAN single point of the bulk semiconductor in our DFT code (4 atoms): 3 s on 16 vCPUs (AMD EPYC).", "r²SCAN single points of the bulk references in our DFT code, 6 runs (1 to 10 atoms): 3 to 17 s each on 8 vCPUs (AMD EPYC, Intel Xeon)."]}